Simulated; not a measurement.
{"formula": "YCuHfS4", "space_group": "Imma", "property": "electric field gradients and quadrupole couplings", "method": {"name": "r²SCAN", "program": "dft", "known_error": "In our tests on 74 crystals, 83 quadrupole couplings of various elements lay typically 10% from the measured ones, and within 25% four times in five, though small ones can be far off."}, "notes": ["The gradients are for atoms at rest. Vzz is the tensor's principal value of largest size. A coupling is the size of eQVzz/h, for the isotope's tabulated quadrupole moment Q (Stone, IAEA, INDC(NDS)-0833, 2021). A site's number counts its element's sites in the structure's order.", "Spin–orbit coupling is left out, which can move the gradients at and beside Hf. In our tests it moved some heavy elements' by next to nothing, and Bi's in Bi₂Se₃ by over half.", "The remaining notes are on the crystal's structure and ground state.", "r²SCAN puts Cu's and Ag's filled d levels too high, so such a compound's gap is typically 0.6 to 1.1 eV too narrow, and can close."], "caution": "Some of these results are doubtful; see the notes after them.", "structure": {"cell": {"a": 7.431, "b": 7.594, "c": 10.681}, "sites": [["Y", "4a", 0, 0, 0], ["Cu", "4e", 0, 0.25, 0.6212], ["Hf", "4c", 0.25, 0.25, 0.25], ["S", "8h", 0, 0.0138, 0.2552], ["S", "8i", 0.244, 0.25, 0.4873]], "relaxed_in": "r²SCAN", "starting_structure": "a calculated one from the Alexandria database"}, "values": {"sites": {"Y": {"Vzz_1e21_V_per_m2": 2.37, "asymmetry": 0.26}, "Cu": {"Vzz_1e21_V_per_m2": 0.67, "asymmetry": 0.65, "Vzz_axis": "along b", "isotope": "63Cu", "quadrupole_coupling_size_MHz": 3.59, "highest_NQR_line_MHz": 1.92}, "Hf": {"Vzz_1e21_V_per_m2": -10.2, "asymmetry": 0.36, "isotope": "177Hf", "quadrupole_coupling_size_MHz": 831, "highest_NQR_line_MHz": 176}, "S1": {"Vzz_1e21_V_per_m2": 3.78, "asymmetry": 0.91, "isotope": "33S", "quadrupole_coupling_size_MHz": 6.34, "highest_NQR_line_MHz": 3.58}, "S2": {"Vzz_1e21_V_per_m2": 4.13, "asymmetry": 0.34, "isotope": "33S", "quadrupole_coupling_size_MHz": 6.93, "highest_NQR_line_MHz": 3.53}}}, "ground_state": {"method": "r²SCAN", "program": "dft", "energy_above_hull_meV_per_atom": 10, "magnetic_order": "none"}, "notes_on_the_results": {"notes": ["By Löwdin's projections, Cu's d orbitals hold 9.79 electrons, and dxy + dx²−y² − (dxz + dyz)/2 − dz² is 0.00, with z along the axis of Vzz. These counts move charge from anions to cations, so they compare only between sites with like neighbours, and to about 0.03 electron. A positive imbalance makes Vzz more positive, but uneven p orbitals, which aren't counted, often outweigh it.", "Where the asymmetry is near 1, Vzz's sign and axis say little."]}, "run_times": {"this_property": ["r²SCAN single point with electric field gradients (14 atoms, 5×5×5 k-mesh): 16 s on 4 vCPUs (AMD EPYC).", "r²SCAN single point (14 atoms, 5×5×5 k-mesh): 23 s on 4 vCPUs (AMD EPYC).", "Together these used 2.6 vCPU-minutes."]}}